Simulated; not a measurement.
{"formula": "Ca3Rh4Ga4", "space_group": "I-43m", "property": "plasma frequency and Fermi velocity", "method": {"name": "r²SCAN", "program": "The DFT code and BoltzTraP2 26.3.1", "known_error": "In our tests on 28 metals, its plasma frequencies missed the measured ones by 13% in the median and were mostly too high, most of all in the magnets Fe and FeSn, at 1.7 and 2.6 times the measured."}, "notes": ["BoltzTraP2 interpolated the bands from 47 irreducible k-points. The sums over the Fermi surface are at 300 K, without spin–orbit coupling. The plasma frequency is Drude's, unscreened. All electrons are taken to have one mean free path λ, which isn't calculated. Correlations that make electrons heavier are left out."], "values": {"plasma_frequency_eV": 1.83, "rms_fermi_velocity_1e5_m_per_s": 3.0, "resistivity_times_mean_free_path_1e-16_ohm_m2": 48.5}, "structure": {"cell": {"a": 7.592}, "sites": [["Ca", "6b", 0, 0.5, 0.5], ["Rh", "8c", 0.131, 0.131, 0.131], ["Ga", "8c", 0.3116, 0.3116, 0.3116]], "relaxed_in": "r²SCAN", "starting_structure": "a calculated one, made by putting other elements into a structure from the Materials Project or the Crystallography Open Database and relaxing it with the learned potential PET-OMat"}, "ground_state": {"method": "r²SCAN", "program": "dft", "energy_above_hull_meV_per_atom": 31, "magnetic_order": "none"}, "notes_on_the_results": {"notes": ["On their own k-mesh, these sums have 0.28 states per eV and atom at the Fermi level."]}, "run_times": {"this_property": ["r²SCAN single point with band energies, 2 runs (11 atoms, 6×6×6 k-mesh): 13 s (bands at 20 k-points) and 25 s (bands at 47 k-points) on 4 vCPUs (AMD EPYC).", "r²SCAN single point with band energies (11 atoms, 6×6×6 k-mesh, bands at 320 k-points): 36 s on 16 vCPUs (AMD EPYC).", "BoltzTraP2, band interpolation and Boltzmann transport, 2 runs (11 atoms, 5 bands): 3 s (20 irreducible k-points) and 3 s (47 irreducible k-points) on 4 vCPUs (AMD EPYC).", "Together these used 13 vCPU-minutes."]}}